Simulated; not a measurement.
{"material": "amorphous SiO₂/largely crystalline HfO₂ with an oxide layer of 75% B and 25% La", "family": "dipole layers between amorphous silica and largely crystalline hafnia", "design": {"dopant": "B", "codopant": "La", "share": 25}, "added_cations_1e14_per_cm2": {"B": 5.44, "La": 1.81}, "method": "Learned potentials made this structure. NEP89 quenched the two films, and PET-MAD relaxed them, and then, with every mass set to 25 u, melted the middle of the stack at 5000 K, held it at 3200 K for 4.5 ps, cooled it to 1400 K in 9 ps and then to 100 K, and relaxed it. r²SCAN at 500 eV (PAW, Γ point, dipole correction) then relaxed it for up to 12 steps, towards 0.12 eV/Å. Atoms tagged 0 stayed where the potentials put them, and those tagged 2 moved as one body. The undoped stacks' and crystalline oxides' values were calculated beforehand in the DFT code, with the same PAW files. A threshold shift is the vacuum step of a blank, which is the same stack with a layer of HfO₂, less this stack's.", "check_against_measurements": "This method missed its check: for six elements, differences between mean shifts were 0.32 V off, where 0.25 was allowed and predicting no change gives 0.44. That supports a large change's direction, and not its size. The other quantities are unchecked.", "limits": "There is no silicon channel, gate metal or fixed charge, and the layer was put at the interface by hand. The potentials have no explicit long-range electrostatics. PET-MAD's energies favour large dipoles more than r²SCAN's do, so it probably exaggerates differences between layers. The slab's free faces can set its gap. The melt's height is fixed by an assumed volume for each oxide, which the added thickness mostly repeats.", "note": "This is one small glass. Its step scatters from glass to glass by 0.6 to 1.2 V, depending on the layer, so only the mean of many is a prediction. A state's shares are as the DFT code divides it among the atoms, and another division would give other shares.", "zero_of_the_shifts": "The blank only adds HfO₂ to HfO₂, which should shift nothing, yet its vacuum step lies 0.26 ± 0.05 V from that of the stack with no layer, for an unknown cause. So the zero of these shifts is unsure by about that much, and those from the blank were mostly more negative than the measured ones.", "threshold_shift_of_all_cells_V": {"mean": -0.348, "standard_error": 0.078, "cells": 126, "mean_from_the_stack_with_no_layer": -0.085}, "r2SCAN": {"vacuum_step_hafnia_less_silica_eV": -1.644, "slab_gap_eV": 3.916, "highest_filled_state_shares": {"Si": 0.02, "O": 0.9, "Hf": 0.0, "La": 0.06, "B": 0.02}, "lowest_empty_state_shares": {"Si": 0.0, "O": 0.39, "Hf": 0.6, "La": 0.01, "B": 0.0}, "threshold_shift_V": -0.14, "largest_force_left_eV_per_angstrom": 0.095, "dopants": {"B": {"effective_coordination_number": 2.95, "oxygen_bond_angstrom": 1.369, "share_of_its_oxygens_on_Si": 0.44, "share_of_its_oxygens_on_Hf": 0.5}, "La": {"effective_coordination_number": 4.28, "oxygen_bond_angstrom": 2.358, "share_of_its_oxygens_on_Si": 0.4, "share_of_its_oxygens_on_Hf": 0.7}}, "Si_O_Si_bridges": 41, "oxygens_on_one_Si": 14, "O_O_bonds": 0}, "structure_from_the_learned_potentials": {"cell_angstrom": [10.5, 10.5, 29.0], "elements": "Si Si Si O O Si O Si O O O O O Si O Si O Si O O O Si O O Si O O O O O Si Si Si O Si Si O Si O O O O Si O Si O O O O O Si Si O O O Si Si O O O Si O O Si O O O O O O O O O O Hf O Hf Hf Hf O O Hf O O O O O O Hf Hf O Hf Hf O O Hf Hf O O Hf Hf Hf O O O Hf O Hf O Hf Hf O O O O O Hf O O Hf O O O O O O O O O O Hf O O O O O Hf O O Hf O O O Hf O La B La O B O B B B O O O O O O O O B O", "tags": "01111111100001010101110111110010001100111110011111000000000100001001011121112222112112211221212212122121211122121112112211112121121122212122222111111111111111111111", "positions_angstrom": [[6.223, 4.49, 6.59], [7.43, 3.181, 9.386], [10.068, 2.346, 14.343], [4.99, 6.256, 12.991], [8.042, 10.344, 12.851], [1.948, 4.52, 11.063], [1.056, 4.632, 9.678], [2.712, 9.524, 12.626], [9.538, 5.693, 12.22], [4.187, 0.811, 5.939], [7.568, 8.087, 6.041], [6.368, 3.982, 8.118], [7.666, 4.291, 5.842], [4.087, 6.867, 11.814], [9.73, 7.758, 7.522], [6.41, 3.427, 12.212], [4.166, 2.169, 8.133], [8.578, 1.204, 16.772], [9.373, 4.705, 7.776], [0.897, 2.334, 15.264], [2.954, 0.623, 12.479], [2.954, 1.508, 11.093], [4.89, 8.663, 6.394], [1.919, 9.326, 14.022], [9.646, 10.316, 12.669], [7.489, 6.82, 10.826], [6.673, 9.422, 10.518], [7.248, 2.085, 12.617], [3.679, 10.112, 8.233], [10.27, 10.38, 7.25], [7.346, 10.483, 9.412], [9.988, 9.17, 8.263], [6.169, 7.696, 6.85], [6.127, 0.39, 8.414], [6.433, 7.826, 10.088], [7.96, 6.146, 12.287], [9.416, 6.224, 5.492], [9.2, 7.764, 5.987], [9.033, 3.568, 9.726], [2.786, 3.11, 11.054], [3.885, 8.383, 12.622], [10.137, 10.091, 11.119], [1.068, 9.89, 10.323], [8.571, 9.499, 8.94], [10.389, 3.931, 8.789], [2.896, 5.852, 11.306], [7.784, 1.534, 9.644], [0.932, 4.306, 12.283], [1.918, 8.968, 11.328], [10.27, 1.216, 13.186], [9.216, 4.729, 6.146], [3.746, 9.859, 6.612], [6.428, 7.874, 8.473], [5.076, 3.48, 5.984], [2.205, 9.547, 6.072], [0.645, 10.102, 5.916], [0.906, 2.618, 6.247], [0.977, 9.071, 8.884], [0.717, 1.18, 5.444], [6.411, 3.522, 10.584], [3.995, 2.358, 6.513], [5.842, 6.102, 6.551], [2.51, 2.918, 6.121], [4.596, 0.791, 8.896], [4.385, 1.045, 10.456], [0.59, 2.769, 7.867], [10.373, 3.712, 5.57], [1.755, 0.853, 10.179], [10.183, 8.895, 5.221], [4.941, 7.337, 10.528], [4.947, 3.491, 12.867], [7.214, 4.757, 12.668], [9.75, 4.765, 21.957], [5.904, 8.934, 16.371], [6.216, 1.856, 19.38], [0.996, 6.129, 20.181], [1.001, 0.63, 22.25], [6.25, 8.539, 23.347], [2.746, 3.292, 23.349], [6.25, 10.012, 21.957], [4.429, 5.844, 20.115], [9.324, 2.121, 19.484], [6.249, 2.04, 21.764], [0.84, 0.948, 20.108], [5.157, 2.426, 17.619], [4.498, 1.995, 23.722], [1.0, 2.0, 23.722], [4.532, 0.767, 20.118], [3.8, 4.409, 18.629], [9.749, 3.294, 23.349], [2.751, 10.015, 21.963], [6.418, 8.654, 19.831], [6.246, 3.291, 23.348], [8.337, 8.632, 19.658], [1.0, 7.248, 23.722], [9.753, 8.543, 23.351], [4.682, 7.627, 17.345], [2.75, 2.043, 21.764], [5.856, 0.296, 13.482], [4.499, 0.628, 22.248], [4.497, 5.877, 22.242], [2.232, 6.324, 15.948], [6.253, 7.289, 21.76], [6.273, 7.1, 18.633], [7.995, 1.996, 23.72], [1.475, 2.994, 17.02], [4.193, 8.514, 19.252], [2.671, 1.468, 19.631], [8.0, 7.246, 23.716], [0.999, 5.882, 22.246], [6.476, 5.066, 19.618], [0.996, 4.442, 23.775], [7.77, 2.056, 17.857], [2.227, 3.317, 19.12], [3.003, 6.253, 18.054], [4.498, 4.437, 23.77], [9.734, 7.202, 19.635], [0.942, 8.428, 18.99], [9.756, 2.045, 21.765], [2.75, 8.541, 23.349], [0.763, 7.664, 15.215], [5.736, 4.707, 17.718], [8.85, 1.883, 15.336], [7.954, 0.837, 20.162], [7.998, 4.438, 23.771], [3.097, 4.057, 16.692], [9.752, 10.015, 21.962], [8.112, 6.007, 20.233], [10.212, 3.658, 18.165], [6.249, 4.762, 21.957], [2.558, 7.402, 19.68], [7.697, 3.425, 19.81], [4.501, 7.244, 23.716], [2.748, 7.292, 21.762], [9.76, 7.294, 21.763], [2.282, 1.141, 17.658], [7.998, 5.877, 22.244], [10.115, 9.046, 13.602], [2.746, 4.765, 21.96], [7.999, 0.627, 22.249], [4.502, 9.685, 23.774], [7.998, 9.687, 23.774], [1.002, 9.691, 23.779], [4.509, 4.791, 14.339], [9.587, 6.056, 18.011], [1.142, 9.715, 17.059], [6.668, 9.835, 17.08], [6.105, 8.603, 13.937], [4.465, 6.439, 15.754], [5.564, 3.521, 16.893], [9.687, 3.798, 13.73], [6.982, 0.797, 12.995], [10.191, 4.615, 12.742], [10.264, 4.966, 17.64], [0.723, 5.037, 16.639], [2.894, 8.339, 16.685], [7.78, 10.311, 16.431], [2.6, 5.312, 14.34], [5.07, 3.465, 19.922], [7.722, 7.254, 13.404], [9.95, 0.966, 17.648], [5.663, 3.686, 15.58], [0.74, 8.597, 14.235], [6.323, 10.145, 18.37]]}, "structure_after_r2SCAN": {"cell_angstrom": [10.5, 10.5, 29.0], "elements": "Si Si Si O O Si O Si O O O O O Si O Si O Si O O O Si O O Si O O O O O Si Si Si O Si Si O Si O O O O Si O Si O O O O O Si Si O O O Si Si O O O Si O O Si O O O O O O O O O O Hf O Hf Hf Hf O O Hf O O O O O O Hf Hf O Hf Hf O O Hf Hf O O Hf Hf Hf O O O Hf O Hf O Hf Hf O O O O O Hf O O Hf O O O O O O O O O O Hf O O O O O Hf O O Hf O O O Hf O La B La O B O B B B O O O O O O O O B O", "tags": "01111111100001010101110111110010001100111110011111000000000100001001011121112222112112211221212212122121211122121112112211112121121122212122222111111111111111111111", "positions_angstrom": [[6.223, 4.49, 6.59], [7.418, 3.212, 9.408], [10.194, 2.569, 14.304], [5.082, 6.376, 12.993], [8.09, 10.536, 12.798], [2.017, 4.564, 11.027], [1.073, 4.629, 9.671], [2.742, 9.559, 12.573], [9.649, 5.826, 12.126], [4.187, 0.811, 5.939], [7.568, 8.087, 6.041], [6.368, 3.982, 8.118], [7.666, 4.291, 5.842], [4.147, 6.915, 11.804], [9.73, 7.758, 7.522], [6.429, 3.581, 12.245], [4.166, 2.169, 8.133], [8.744, 1.488, 16.773], [9.373, 4.705, 7.776], [1.049, 2.595, 15.207], [2.95, 0.666, 12.458], [2.976, 1.539, 11.066], [4.89, 8.663, 6.394], [1.988, 9.339, 13.985], [9.688, 10.522, 12.655], [7.587, 6.878, 10.754], [6.69, 9.449, 10.523], [7.221, 2.238, 12.708], [3.679, 10.112, 8.233], [10.27, 10.38, 7.25], [7.351, 10.504, 9.413], [9.988, 9.17, 8.263], [6.169, 7.696, 6.85], [6.127, 0.39, 8.414], [6.484, 7.86, 10.075], [8.065, 6.258, 12.221], [9.416, 6.224, 5.492], [9.2, 7.764, 5.987], [9.036, 3.582, 9.731], [2.828, 3.138, 11.041], [3.933, 8.452, 12.556], [10.178, 10.209, 11.123], [1.08, 9.931, 10.301], [8.571, 9.499, 8.94], [10.389, 3.931, 8.789], [2.989, 5.88, 11.26], [7.756, 1.561, 9.66], [1.041, 4.422, 12.287], [1.918, 8.998, 11.305], [10.346, 1.423, 13.155], [9.216, 4.729, 6.146], [3.746, 9.859, 6.612], [6.428, 7.874, 8.473], [5.076, 3.48, 5.984], [2.205, 9.547, 6.072], [0.645, 10.102, 5.916], [0.906, 2.618, 6.247], [0.977, 9.071, 8.884], [0.717, 1.18, 5.444], [6.409, 3.58, 10.61], [3.995, 2.358, 6.513], [5.842, 6.102, 6.551], [2.51, 2.918, 6.121], [4.596, 0.791, 8.896], [4.408, 1.055, 10.456], [0.59, 2.769, 7.867], [10.373, 3.712, 5.57], [1.799, 0.878, 10.133], [10.183, 8.895, 5.221], [5.012, 7.353, 10.526], [4.974, 3.708, 12.931], [7.313, 4.883, 12.611], [9.907, 5.206, 21.926], [6.058, 9.276, 16.321], [6.398, 2.262, 19.345], [1.151, 6.513, 20.162], [1.158, 1.071, 22.219], [6.407, 8.98, 23.316], [2.903, 3.733, 23.318], [6.407, 10.453, 21.926], [4.523, 6.249, 20.052], [9.527, 2.454, 19.438], [6.406, 2.481, 21.733], [0.998, 1.408, 20.07], [5.38, 2.857, 17.58], [4.655, 2.436, 23.691], [1.157, 2.441, 23.691], [4.694, 1.197, 20.081], [4.045, 4.798, 18.494], [9.907, 3.735, 23.318], [2.908, 10.456, 21.932], [6.603, 9.06, 19.794], [6.404, 3.732, 23.318], [8.51, 9.022, 19.586], [1.157, 7.689, 23.692], [9.91, 8.984, 23.32], [4.846, 7.982, 17.286], [2.907, 2.484, 21.732], [5.879, 0.347, 13.447], [4.656, 1.069, 22.218], [4.654, 6.318, 22.211], [2.351, 6.741, 15.903], [6.41, 7.73, 21.729], [6.415, 7.497, 18.625], [8.153, 2.437, 23.689], [1.706, 3.347, 16.902], [4.309, 8.907, 19.156], [2.841, 1.9, 19.588], [8.158, 7.686, 23.685], [1.156, 6.323, 22.215], [6.687, 5.456, 19.57], [1.153, 4.883, 23.744], [7.953, 2.392, 17.826], [2.469, 3.729, 18.976], [3.172, 6.6, 17.961], [4.655, 4.878, 23.739], [9.919, 7.583, 19.588], [1.127, 8.761, 18.915], [9.913, 2.486, 21.734], [2.908, 8.982, 23.318], [0.722, 7.996, 15.382], [5.999, 5.118, 17.646], [9.018, 2.136, 15.335], [8.11, 1.228, 20.138], [8.155, 4.879, 23.74], [3.356, 4.379, 16.488], [9.909, 10.456, 21.931], [8.274, 6.441, 20.212], [10.421, 3.938, 18.116], [6.406, 5.203, 21.926], [2.762, 7.726, 19.64], [7.879, 3.825, 19.734], [4.658, 7.684, 23.684], [2.906, 7.733, 21.731], [9.917, 7.735, 21.732], [2.457, 1.523, 17.629], [8.156, 6.318, 22.213], [10.144, 9.315, 13.674], [2.904, 5.206, 21.929], [8.156, 1.068, 22.218], [4.659, 10.126, 23.743], [8.155, 10.128, 23.744], [1.159, 10.132, 23.748], [4.547, 5.003, 14.414], [9.763, 6.329, 18.039], [1.326, 10.073, 17.004], [6.822, 10.165, 17.039], [6.174, 8.651, 13.91], [4.643, 6.793, 15.688], [5.86, 3.917, 16.838], [9.773, 4.011, 13.714], [6.99, 0.924, 12.997], [10.295, 4.776, 12.698], [10.468, 5.265, 17.65], [0.954, 5.371, 16.675], [3.069, 8.698, 16.574], [7.964, 10.598, 16.43], [2.666, 5.758, 14.29], [5.259, 3.9, 19.865], [7.849, 7.393, 13.316], [10.099, 1.234, 17.662], [5.951, 4.06, 15.526], [0.739, 8.81, 14.294], [6.457, 10.51, 18.318]]}, "run_times": ["melt and quench of 2 cells with the learned potential PET-MAD, 64 runs (164 atoms): 2,804 to 8,060 s each on 4 vCPUs (AMD EPYC, Intel Xeon).", "r²SCAN relaxation, 128 runs (164 atoms): 140 to 1,223 s each on 16 vCPUs (AMD EPYC, Intel Xeon).", "HSE06 single point, 4 runs (164 atoms): 433 to 554 s each on 16 vCPUs (AMD EPYC)."]}